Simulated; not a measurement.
{"material": "amorphous SiO₂/largely crystalline HfO₂ with an oxide layer of 75% In and 25% V", "family": "dipole layers between amorphous silica and largely crystalline hafnia", "design": {"dopant": "In", "codopant": "V", "share": 25}, "added_cations_1e14_per_cm2": {"In": 5.44, "V": 1.81}, "method": "Learned potentials made this structure. NEP89 quenched the two films, and PET-MAD relaxed them, and then, with every mass set to 25 u, melted the middle of the stack at 5000 K, held it at 3200 K for 4.5 ps, cooled it to 1400 K in 9 ps and then to 100 K, and relaxed it. r²SCAN at 500 eV (PAW, Γ point, dipole correction) then relaxed it for up to 12 steps, towards 0.12 eV/Å. Atoms tagged 0 stayed where the potentials put them, and those tagged 2 moved as one body. The undoped stacks' and crystalline oxides' values were calculated beforehand in the DFT code, with the same PAW files. A threshold shift is the vacuum step of a blank, which is the same stack with a layer of HfO₂, less this stack's.", "check_against_measurements": "This method missed its check: for six elements, differences between mean shifts were 0.32 V off, where 0.25 was allowed and predicting no change gives 0.44. That supports a large change's direction, and not its size. The other quantities are unchecked. No measured shift was compared for In. No measured shift was compared for V.", "limits": "There is no silicon channel, gate metal or fixed charge, and the layer was put at the interface by hand. The potentials have no explicit long-range electrostatics. PET-MAD's energies favour large dipoles more than r²SCAN's do, so it probably exaggerates differences between layers. The slab's free faces can set its gap. The melt's height is fixed by an assumed volume for each oxide, which the added thickness mostly repeats.", "note": "This is one small glass. Its step scatters from glass to glass by 0.6 to 1.2 V, depending on the layer, so only the mean of many is a prediction. A state's shares are as the DFT code divides it among the atoms, and another division would give other shares.", "zero_of_the_shifts": "The blank only adds HfO₂ to HfO₂, which should shift nothing, yet its vacuum step lies 0.26 ± 0.05 V from that of the stack with no layer, for an unknown cause. So the zero of these shifts is unsure by about that much, and those from the blank were mostly more negative than the measured ones. This layer's mean shift is negative from the blank and positive from the stack with no layer, so the calculation doesn't show which way it moves a threshold.", "threshold_shift_of_all_cells_V": {"mean": -0.093, "standard_error": 0.066, "cells": 123, "mean_from_the_stack_with_no_layer": 0.174}, "r2SCAN": {"vacuum_step_hafnia_less_silica_eV": -1.201, "slab_gap_eV": 1.895, "highest_filled_state_shares": {"O": 0.95, "Si": 0.0, "Hf": 0.05, "In": 0.0, "V": 0.0}, "lowest_empty_state_shares": {"O": 0.27, "Si": 0.0, "Hf": 0.02, "In": 0.01, "V": 0.7}, "threshold_shift_V": -0.425, "largest_force_left_eV_per_angstrom": 0.095, "dopants": {"In": {"effective_coordination_number": 4.08, "oxygen_bond_angstrom": 2.08, "share_of_its_oxygens_on_Si": 0.64, "share_of_its_oxygens_on_Hf": 0.45}, "V": {"effective_coordination_number": 4.44, "oxygen_bond_angstrom": 1.753, "share_of_its_oxygens_on_Si": 0.11, "share_of_its_oxygens_on_Hf": 0.67}}, "Si_O_Si_bridges": 39, "oxygens_on_one_Si": 18, "O_O_bonds": 0}, "structure_from_the_learned_potentials": {"cell_angstrom": [10.5, 10.5, 29.0], "elements": "O Si O O O O O O O O O O O Si Si Si O O Si Si O O O O Si Si O Si Si O Si O Si O O O O Si O Si Si O O O Si O O O O O Si O O O O O O O Si O Si O Si O O Si Si Si Si O O O O Hf O O O Hf O O O Hf O O Hf O O Hf Hf O O Hf O O O O Hf O O O O Hf Hf O Hf O Hf Hf O Hf O O O Hf O O Hf O O Hf O O O Hf Hf O Hf O O O O Hf Hf O O Hf O O O O O Hf O O O O In O O In O O In O O O O V In O V In In O O O", "tags": "1001100011101111001100100000111001101100011111010110100111100001110011001211212221112211222111111221212222212112122211212211211122122112211122211111111111111111111111", "positions_angstrom": [[4.958, 10.0, 10.624], [8.002, 7.991, 5.928], [7.133, 3.147, 7.299], [7.865, 6.556, 9.383], [3.592, 8.453, 12.182], [8.863, 3.274, 5.391], [6.727, 7.056, 5.542], [1.797, 2.548, 8.378], [3.361, 8.153, 9.609], [2.904, 4.706, 15.225], [3.374, 3.192, 13.068], [3.029, 1.208, 6.464], [0.498, 0.362, 9.31], [4.812, 9.593, 12.216], [9.675, 3.193, 11.841], [3.941, 4.376, 14.062], [7.755, 9.486, 5.266], [6.931, 1.698, 5.042], [3.701, 2.825, 11.481], [7.395, 10.093, 15.935], [6.109, 5.636, 7.674], [7.339, 0.576, 7.403], [10.433, 2.709, 10.453], [2.779, 5.827, 8.28], [5.842, 5.8, 6.087], [6.678, 1.872, 8.17], [9.803, 2.257, 7.847], [6.895, 0.259, 5.844], [4.654, 9.04, 9.346], [0.863, 7.119, 14.429], [2.603, 7.908, 10.992], [10.271, 7.116, 8.059], [10.006, 3.238, 6.529], [8.022, 0.066, 14.487], [5.334, 2.621, 11.458], [5.298, 10.439, 5.846], [5.052, 5.86, 9.97], [6.856, 2.07, 11.252], [10.113, 4.796, 6.974], [2.876, 5.554, 6.68], [8.895, 7.682, 8.718], [7.153, 1.98, 9.668], [10.094, 4.664, 12.336], [2.724, 1.55, 11.243], [0.013, 9.694, 10.341], [10.211, 2.169, 13.063], [8.03, 8.326, 7.513], [3.344, 3.954, 10.355], [1.516, 6.285, 6.095], [6.893, 8.56, 15.977], [0.409, 8.684, 14.184], [4.183, 9.732, 8.012], [7.008, 0.678, 11.987], [0.881, 2.665, 5.879], [4.234, 6.1, 5.956], [9.272, 8.79, 9.824], [4.476, 0.23, 13.29], [2.48, 6.293, 10.916], [3.416, 5.488, 9.815], [3.01, 3.944, 6.487], [10.464, 6.344, 6.636], [6.355, 4.455, 5.272], [4.367, 0.51, 7.05], [9.549, 8.25, 13.306], [1.204, 8.715, 10.849], [6.248, 6.504, 9.035], [2.219, 2.569, 6.798], [7.271, 3.165, 5.686], [0.392, 1.985, 9.042], [5.903, 8.087, 9.025], [9.401, 7.14, 5.629], [5.075, 1.674, 7.952], [3.961, 7.164, 16.682], [9.176, 10.016, 23.53], [6.14, 0.604, 16.3], [0.529, 4.72, 19.882], [5.676, 8.552, 22.136], [10.384, 6.285, 18.746], [2.176, 0.775, 21.95], [2.177, 3.3, 22.138], [7.427, 0.809, 23.906], [5.649, 9.332, 20.025], [4.528, 4.805, 19.671], [7.762, 2.679, 15.878], [7.425, 7.433, 22.426], [3.925, 6.06, 23.897], [2.25, 3.448, 17.924], [0.17, 9.684, 17.438], [2.177, 10.017, 23.531], [3.927, 8.868, 23.957], [9.174, 0.769, 21.947], [7.398, 1.694, 17.971], [7.389, 3.012, 20.19], [4.329, 5.572, 13.07], [6.823, 0.265, 19.259], [8.577, 5.22, 19.147], [6.87, 4.492, 15.947], [3.927, 0.81, 23.901], [2.177, 8.55, 22.139], [3.271, 1.8, 15.792], [5.677, 6.026, 21.945], [2.596, 4.322, 19.754], [3.926, 2.185, 22.43], [9.176, 3.295, 22.141], [5.676, 4.769, 23.526], [7.423, 3.619, 23.956], [3.925, 7.436, 22.428], [9.449, 3.44, 19.88], [7.425, 8.867, 23.953], [9.4, 6.083, 13.538], [3.514, 9.936, 19.441], [0.428, 3.616, 23.956], [6.341, 3.485, 17.777], [5.677, 10.018, 23.53], [9.178, 8.546, 22.138], [0.424, 6.058, 23.906], [9.256, 9.021, 20.061], [7.355, 8.225, 20.342], [9.18, 6.019, 21.945], [2.099, 0.842, 19.808], [2.171, 6.024, 21.947], [3.927, 3.619, 23.956], [8.537, 0.127, 16.991], [3.309, 7.918, 18.604], [0.426, 7.43, 22.431], [4.206, 7.688, 20.367], [6.439, 4.661, 19.392], [1.666, 8.43, 17.483], [0.427, 8.866, 23.958], [7.426, 6.06, 23.897], [0.56, 2.364, 15.77], [2.176, 4.768, 23.529], [7.425, 2.182, 22.432], [0.15, 7.632, 20.353], [0.54, 2.202, 20.385], [0.427, 2.181, 22.43], [5.676, 3.302, 22.136], [0.216, 5.806, 16.928], [3.38, 2.328, 20.191], [0.191, 10.261, 19.469], [5.679, 0.776, 21.949], [9.176, 4.767, 23.53], [0.424, 0.807, 23.902], [8.455, 5.19, 15.003], [1.488, 9.663, 13.523], [10.404, 9.491, 15.49], [5.02, 1.487, 14.77], [6.469, 5.997, 17.588], [7.814, 6.396, 12.519], [8.149, 9.622, 12.57], [5.412, 8.402, 18.189], [5.342, 3.628, 14.742], [1.97, 6.3, 16.092], [5.94, 6.319, 15.217], [2.274, 6.186, 18.778], [6.149, 8.711, 12.662], [8.047, 3.08, 11.791], [1.953, 2.248, 16.728], [1.309, 0.867, 12.496], [9.952, 10.463, 11.641], [5.741, 7.312, 16.721], [9.287, 1.776, 14.931], [5.946, 6.69, 13.097], [9.196, 2.344, 18.302], [1.613, 0.824, 17.7], [9.423, 8.237, 18.225]]}, "structure_after_r2SCAN": {"cell_angstrom": [10.5, 10.5, 29.0], "elements": "O Si O O O O O O O O O O O Si Si Si O O Si Si O O O O Si Si O Si Si O Si O Si O O O O Si O Si Si O O O Si O O O O O Si O O O O O O O Si O Si O Si O O Si Si Si Si O O O O Hf O O O Hf O O O Hf O O Hf O O Hf Hf O O Hf O O O O Hf O O O O Hf Hf O Hf O Hf Hf O Hf O O O Hf O O Hf O O Hf O O O Hf Hf O Hf O O O O Hf Hf O O Hf O O O O O Hf O O O O In O O In O O In O O O O V In O V In In O O O", "tags": "1001100011101111001100100000111001101100011111010110100111100001110011001211212221112211222111111221212222212112122211212211211122122112211122211111111111111111111111", "positions_angstrom": [[4.946, 10.009, 10.614], [8.002, 7.991, 5.928], [7.133, 3.147, 7.299], [7.867, 6.554, 9.371], [3.562, 8.447, 12.158], [8.863, 3.274, 5.391], [6.727, 7.056, 5.542], [1.797, 2.548, 8.378], [3.362, 8.154, 9.598], [2.942, 4.774, 15.079], [3.328, 3.184, 12.984], [3.029, 1.208, 6.464], [0.496, 0.372, 9.29], [4.76, 9.603, 12.199], [9.661, 3.264, 11.787], [3.962, 4.379, 13.927], [7.755, 9.486, 5.266], [6.931, 1.698, 5.042], [3.689, 2.833, 11.406], [7.367, 10.052, 15.879], [6.109, 5.636, 7.674], [7.339, 0.576, 7.403], [10.438, 2.745, 10.421], [2.779, 5.827, 8.28], [5.842, 5.8, 6.087], [6.678, 1.872, 8.17], [9.803, 2.257, 7.847], [6.895, 0.259, 5.844], [4.654, 9.046, 9.344], [0.84, 7.201, 14.337], [2.576, 7.913, 10.966], [10.271, 7.116, 8.059], [10.006, 3.238, 6.529], [7.996, 0.042, 14.448], [5.325, 2.673, 11.394], [5.298, 10.439, 5.846], [5.049, 5.883, 9.964], [6.85, 2.129, 11.238], [10.113, 4.796, 6.974], [2.876, 5.554, 6.68], [8.895, 7.682, 8.718], [7.157, 1.941, 9.664], [10.091, 4.742, 12.25], [2.721, 1.557, 11.144], [-0.002, 9.716, 10.324], [10.18, 2.236, 12.997], [8.03, 8.326, 7.513], [3.336, 3.966, 10.294], [1.516, 6.285, 6.095], [6.86, 8.518, 15.873], [0.411, 8.77, 14.072], [4.183, 9.732, 8.012], [6.996, 0.785, 12.062], [0.881, 2.665, 5.879], [4.234, 6.1, 5.956], [9.254, 8.809, 9.808], [4.401, 0.26, 13.239], [2.461, 6.301, 10.896], [3.416, 5.506, 9.806], [3.01, 3.944, 6.487], [10.464, 6.344, 6.636], [6.355, 4.455, 5.272], [4.367, 0.51, 7.05], [9.545, 8.327, 13.232], [1.176, 8.707, 10.803], [6.25, 6.513, 9.031], [2.219, 2.569, 6.798], [7.271, 3.165, 5.686], [0.395, 1.992, 9.034], [5.91, 8.098, 9.032], [9.401, 7.14, 5.629], [5.075, 1.674, 7.952], [3.936, 7.163, 16.536], [9.124, 9.86, 23.379], [6.118, 0.566, 16.256], [0.498, 4.624, 19.692], [5.624, 8.397, 21.986], [10.336, 6.191, 18.565], [2.124, 0.62, 21.799], [2.125, 3.145, 21.988], [7.375, 0.654, 23.755], [5.6, 9.259, 19.925], [4.488, 4.72, 19.516], [7.734, 2.647, 15.754], [7.373, 7.278, 22.276], [3.872, 5.904, 23.747], [2.232, 3.39, 17.783], [0.137, 9.633, 17.321], [2.124, 9.862, 23.38], [3.875, 8.712, 23.807], [9.122, 0.614, 21.796], [7.337, 1.646, 17.899], [7.341, 2.906, 20.015], [4.412, 5.498, 12.872], [6.754, 0.19, 19.158], [8.545, 5.132, 18.973], [6.855, 4.476, 15.829], [3.874, 0.654, 23.751], [2.124, 8.395, 21.988], [3.333, 1.767, 15.738], [5.625, 5.871, 21.794], [2.565, 4.242, 19.62], [3.874, 2.029, 22.28], [9.124, 3.14, 21.991], [5.624, 4.614, 23.376], [7.371, 3.464, 23.806], [3.873, 7.281, 22.277], [9.418, 3.354, 19.744], [7.373, 8.712, 23.802], [9.402, 6.15, 13.47], [3.47, 9.84, 19.321], [0.375, 3.461, 23.806], [6.29, 3.429, 17.63], [5.625, 9.863, 23.379], [9.126, 8.391, 21.988], [0.371, 5.902, 23.756], [9.214, 8.898, 19.923], [7.311, 8.13, 20.207], [9.128, 5.864, 21.795], [2.046, 0.736, 19.666], [2.118, 5.869, 21.797], [3.875, 3.464, 23.805], [8.5, 0.039, 16.963], [3.275, 7.85, 18.461], [0.374, 7.275, 22.281], [4.165, 7.578, 20.215], [6.405, 4.594, 19.235], [1.626, 8.367, 17.313], [0.375, 8.711, 23.807], [7.374, 5.905, 23.747], [0.615, 2.305, 15.598], [2.124, 4.613, 23.379], [7.373, 2.027, 22.281], [0.103, 7.5, 20.207], [0.49, 2.101, 20.24], [0.374, 2.026, 22.28], [5.624, 3.146, 21.985], [0.192, 5.725, 16.746], [3.323, 2.222, 20.043], [0.164, 10.145, 19.359], [5.627, 0.62, 21.798], [9.124, 4.612, 23.379], [0.372, 0.652, 23.751], [8.418, 5.201, 14.862], [1.509, 9.718, 13.397], [10.419, 9.638, 15.349], [5.09, 1.491, 14.681], [6.435, 5.942, 17.47], [7.852, 6.539, 12.414], [8.106, 9.647, 12.514], [5.389, 8.335, 18.076], [5.34, 3.615, 14.612], [1.946, 6.315, 15.96], [5.904, 6.273, 15.104], [2.232, 6.121, 18.618], [6.11, 8.752, 12.642], [8.031, 3.176, 11.71], [1.968, 2.178, 16.606], [1.294, 0.962, 12.437], [9.931, 10.507, 11.605], [5.707, 7.281, 16.609], [9.287, 1.733, 14.866], [5.967, 6.704, 13.014], [9.16, 2.279, 18.158], [1.581, 0.757, 17.576], [9.403, 8.151, 18.077]]}, "run_times": ["melt and quench of 2 cells with the learned potential PET-MAD, 64 runs (166 atoms): 2,128 to 5,548 s each on 4 vCPUs (AMD EPYC, Intel Xeon).", "r²SCAN relaxation, 127 runs (166 atoms): 118 to 1,987 s each on 16 vCPUs (AMD EPYC, Intel Xeon).", "HSE06 single point, 4 runs (166 atoms): 522 to 996 s each on 16 vCPUs (AMD EPYC, Intel Xeon)."]}